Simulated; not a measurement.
{"formula": "SnIrTe", "space_group": "P2_1/c", "property": "spin–orbit splittings at the band edges", "method": {"name": "r²SCAN with spin–orbit coupling", "program": "dft", "known_error": "In our tests on 11 semiconductors with no atom heavier than tellurium, r²SCAN's split-off energies were typically 5% under the measured ones (in Carrier and Wei, arXiv:cond-mat/0403409), while its gaps are usually too narrow, and its spin splittings have had only one test against measurement (Sakano et al., arXiv:1205.3005)."}, "notes": ["The bands, and so the gap, were made self-consistent with spin–orbit coupling, with no atom moved.", "The crystal has an inversion, which with time reversal keeps every level twofold, so no band's spins are split.", "Coordinates of k are in the reciprocal axes of the conventional cell."], "caution": "The crystal's structure or ground state is in some doubt; see the notes after the results.", "structure": {"cell": {"a": 6.692, "b": 6.634, "c": 6.822, "beta": 115.48}, "sites": [["Sn", "4e", 0.1516, 0.1512, 0.3328], ["Ir", "4e", 0.2343, 0.5025, 0.2126], ["Te", "4e", 0.3449, 0.6271, 0.6254]], "relaxed_in": "r²SCAN", "starting_structure": "a calculated one from the Alexandria database"}, "values": {"r²SCAN_gap_without_the_coupling_eV": 0.65, "r²SCAN_gap_with_the_coupling_eV": 0.61, "valence_top_at": "zone-boundary point k = (0.5, 0, 0)", "conduction_bottom_at": "near k = (0.19, 0.42, 0.28)", "valence_spin_splitting_meV": 0, "valence_spin_splitting_coefficient_α_eV_Å": 0, "conduction_spin_splitting_meV": 0, "conduction_spin_splitting_coefficient_α_eV_Å": 0}, "ground_state": {"method": "r²SCAN", "program": "dft", "energy_above_hull_meV_per_atom": 2, "magnetic_order": "none"}, "notes_on_the_results": {"notes": ["Without the coupling, the valence edge at the zone-boundary point k = (0.5, 0, 0) has three levels within 681 meV. With it, the second pair of levels there lies 500 meV lower than the first, and the third 811 meV lower. The closest fit to one threefold level has a split-off energy of 364 meV. That doesn't count as a value, since levels so far apart may be unrelated, and fit by chance.", "Without the coupling, the conduction edge isn't a threefold level that lies clear of the other bands, so it gets no split-off energy.", "The remaining notes are on the crystal's structure and ground state.", "Without spin–orbit coupling, a narrow gap in r²SCAN of a compound of Sb, Te, Hg or Tl can be too wide as well as too narrow."]}, "run_times": {"this_property": ["r²SCAN+SOC single point with band energies (12 atoms, 56 k-points, with a search for the band edges over many further k-points): 16 s on 16 vCPUs (AMD EPYC)."]}}